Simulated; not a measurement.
{"material": "amorphous Ge₃₈Sb₁₅Te₄₇", "family": "selector and phase-change alloys", "design": {"base": "Te", "second": "Sb", "second_percent": 15, "third": "Ge", "third_percent": 38, "fourth": null, "fourth_percent": 0}, "nominal_atomic_percent": {"Ge": 38.0, "Sb": 15.0, "Te": 47.0}, "method": "A learned potential (a NEP) cooled 6 melts of about 100 atoms (starting temperature 1200 K) at 0.7 K/ps, under 0.3 GPa, and another, PET-MAD, annealed them. r²SCAN+rVV10 then relaxed each glass's atoms and volume at 0 K. The melts were cooled under a load, which was chosen to bring six trial glasses near their measured densities. So fast a quench leaves more disorder than a real glass has, and the composition may really crystallise or unmix. The cells were relaxed in r²SCAN+rVV10 at one k-point, without spin, first by VASP and then more tightly by our DFT code, which moved a cell's atoms by up to 0.26 Å. The density, the neighbours, the spectrum and HSE06's levels are our DFT code's, of the cells as it left them. The moduli, the formation energy and any dielectric constant are VASP's, of the cells as VASP had left them. A cell counts as relaxed if no force is over 0.15 eV/Å. A learned potential proposes how the ions follow a strain or a field, and directions in which it slides are pinned. That can leave one cell's modulus a fifth too high. The moduli are Voigt's averages, an upper bound. Neighbours are counted within 0.4 Å of the sum of their covalent radii but not across four-membered rings, and their means are over the atoms. The mean bond length averages each kind of bond's median. The formation energy is from the elements' crystals and molecules, whose runs had their own cutoff and k-meshes, with no correction. The electrons' responses are plain r²SCAN's. The spectrum is our DFT code's, of independent electrons on a 2×2×2 mesh, with the empty bands raised by HSE06's shift. Tauc's line is fitted where α is 100,000 to 400,000 per cm. The index is at 1550 nm, from that spectrum alone. The index leaves out the defects' absorption, below the Tauc gap or under 0.25 eV in r²SCAN. A nearly gapless cell's index can be a fifth from the others'. The gap between a cell's HSE06 levels is left out where its gap at Γ in r²SCAN+rVV10 is under 0.25 eV, as such a cell may have a lower state with spin. In plain r²SCAN the mean gap of the cells whose HSE06 gaps are given is 0.48 eV at Γ, but 0.26 eV on the spectrum's mesh, so a gap at Γ can overstate a cell's band gap.", "check_against_measurements": {"summary": "Against measurements on chalcogenide films and glasses, this method's mean error, and its root-mean-square error in a change, were: density 3% low and 4% (32 cases, and 1 with no value); Young's modulus 14% low and 20% (32 cases); index 7% high and 11% (18 cases); dielectric constant κ 4% high and 24% (8 cases, and 2 with no value); Tauc gap 22% low and 29% (27 cases). Over amorphous materials of all sorts, they were 1% high and 2% for 50 bond lengths, and 1% high and 13% for 53 coordination numbers. Between like materials the Tauc gap did no better than predicting no change. There were too few cases to judge dielectric constant κ. No formation energy or thermal conductivity was compared. The check didn't have our DFT code's relaxation, spectra and levels, so the errors with those are untested.", "properties": {"density": {"bar": "met", "least_change_taken_as_resolved": "10%"}, "Young's modulus": {"bar": "missed, with an error in a change of 20%, against a bar of 13% and 44% for predicting no change", "least_change_taken_as_resolved": "22%"}, "refractive index": {"bar": "missed, with an error in a change of 11%, against a bar of 3.5% and 22% for predicting no change", "least_change_taken_as_resolved": "13%"}, "mean bond length": {"bar": "missed, with an error in a change of 2.7% among films, against a bar of 2% and 22% for predicting no change", "least_change_taken_as_resolved": "4%"}, "mean coordination number": {"bar": "missed, with an error in a change of 13% (15% among films), against a bar of 10% and 69% for predicting no change", "least_change_taken_as_resolved": "17%"}}, "failed": {"Tauc gap, between like materials": "an error in a change of 29%, against a bar of 9% and 24% for predicting no change"}}, "density_g_per_cm3": {"mean": 5.65, "standard_error": 0.027, "cells": 6}, "youngs_modulus_gpa": null, "refractive_index": {"mean": 5.0, "standard_error": 0.055, "cells": 6}, "tauc_gap_ev": {"mean": 0.378, "standard_error": 0.053, "cells": 6}, "mean_coordination": {"mean": 2.993, "standard_error": 0.013, "cells": 6}, "mean_bond_length_angstrom": {"mean": 2.726, "standard_error": 0.013, "cells": 6}, "formation_energy_ev_per_atom": {"mean": 0.066, "standard_error": 0.004, "cells": 6}, "reuss_lower_bound_on_youngs_modulus_gpa": null, "neighbours": {"Ge": {"Ge": {"number": 0.947, "median_distance_angstrom": 2.523}, "Sb": {"number": 0.346, "median_distance_angstrom": 2.724}, "Te": {"number": 2.303, "median_distance_angstrom": 2.707}}, "Sb": {"Ge": {"number": 0.878, "median_distance_angstrom": 2.724}, "Sb": {"number": 0.644, "median_distance_angstrom": 2.926}, "Te": {"number": 1.744, "median_distance_angstrom": 2.897}}, "Te": {"Ge": {"number": 1.862, "median_distance_angstrom": 2.707}, "Sb": {"number": 0.557, "median_distance_angstrom": 2.897}}}, "spectrum": {"note": "Near and below the gap it includes the defect states that so fast a quench leaves. There one cell's transition can dominate, and so coarse a mesh can exaggerate it. Points that those lowest transitions dominate are left out.", "photon_energy_ev": [0.9, 1.4, 1.9, 2.4, 2.9, 3.4], "epsilon_2": [11.006, 14.864, 17.759, 19.842, 18.983, 17.397]}, "each_cells_hse06_gap_between_levels_at_gamma_ev": [null, 0.637, null, 0.786, 0.69, null], "hse06_shift_of_the_spectrum_ev": 0.235, "each_cells_refractive_index": [5.165, 4.951, 4.84, 5.093, 4.871, 5.126], "notes_on_the_results": {"why_null": "Values of youngs_modulus_gpa and reuss_lower_bound_on_youngs_modulus_gpa that aren't known to be sound are left out.", "remarks": ["Cell 1 gave no response to a field. As VASP had left it, its gap in r²SCAN is under 0.25 eV, which is too narrow for a finite field.", "Cell 2 gave no response to a field. As VASP had left it, its gap in r²SCAN is under 0.25 eV on the spectrum's finer mesh, which is too narrow for a finite field, and its response is left out.", "Cell 3 gave no response to a field. As VASP had left it, its gap in r²SCAN is under 0.25 eV, which is too narrow for a finite field.", "HSE06's highest filled and lowest empty levels at Γ may be a defect's.", "HSE06's shift is how much further apart it puts the six levels on each side of the gap, on average, than r²SCAN does.", "Tauc's line is fitted to the cells' mean r²SCAN spectrum of independent electrons, raised by HSE06's shift, where α is 100,000 to 400,000 cm⁻¹.", "The cells that have a spectrum have a mean density of 5.650 g/cm³.", "These cells' mean spectrum absorbs at the index's wavelength (α is about 80,000 cm⁻¹), so that figure is the real part."]}, "run_times": ["melt and quench on a learned NEP in LAMMPS, and an anneal on PET-MAD-S 1.6, 6 runs (97 to 103 atoms): 684 to 1,153 s each on 4 vCPUs (AMD EPYC, Intel Xeon).", "r²SCAN+rVV10 relaxation in our DFT code, 6 runs (97 to 103 atoms): 61 to 197 s each on 8 vCPUs (AMD EPYC, Intel Xeon).", "r²SCAN optical spectrum and HSE06 levels in our DFT code, 6 runs (97 to 103 atoms): 151 to 266 s each on 16 vCPUs (AMD EPYC, Intel Xeon)."]}